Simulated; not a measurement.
{"formula": "Rb3TiF7", "space_group": "P4/mbm", "property": "lattice thermal conductivity", "of": {"temperature_K": 300}, "method": {"name": "harmonic phonons by finite displacements in r²SCAN", "program": "Our DFT code for the forces and phonopy 4.13 for the interpolation, with our own scripts for the force constants and sums", "known_error": "In our tests of r²SCAN, 11 of 136 crystals with a measured structure had an imaginary mode, and in 7 crystals whose lowest mode was at 20i to 73i cm⁻¹, VASP's lay within 9 cm⁻¹ of it."}, "notes": ["The remaining notes are on the crystal's structure and ground state.", "The gap of a halide in r²SCAN is typically 25 to 35% too narrow, by our tests."], "caution": "Some of these results are doubtful; see the notes after them.", "values": {"conductivity_W_per_m_K": null}, "structure": {"cell": {"a": 8.075, "c": 5.949}, "sites": [["Rb", "2a", 0, 0, 0], ["Rb", "4h", 0.1898, 0.6898, 0.5], ["Ti", "2d", 0, 0.5, 0], ["F", "2b", 0, 0, 0.5], ["F", "4g", 0.1636, 0.6636, 0], ["F", "8k", 0.3863, 0.8863, 0.2263]], "relaxed_in": "r²SCAN", "starting_structure": "a measured one from the Crystallography Open Database"}, "ground_state": {"method": "r²SCAN", "program": "our DFT code", "energy_above_hull_meV_per_atom": 7, "magnetic_order": "none"}, "notes_on_the_results": {"notes": ["No conductivity was calculated, since the Boltzmann equation needs every phonon to be real.", "There are imaginary modes at 2 of the 6 wavevectors that were calculated. The lowest calculated mode is 33i cm⁻¹ at M. It has 57% of its kinetic energy on F and 43% on Rb, and moves the atoms mostly perpendicular to c. F moves furthest. So the crystal would distort at 0 K, unless zero-point motion prevents it. Heat can make such a structure stable, which harmonic phonons can't show."]}, "run_times": {"this_property": ["Our DFT code, r²SCAN single point, 15 runs (22 atoms, 32 k-points): 25 to 42 s each on 4 vCPUs (AMD EPYC), summing to 9.5 min.", "Our DFT code, r²SCAN single point, 38 runs (44 atoms, 16 k-points): 15 to 23 s each on 16 vCPUs (AMD EPYC), summing to 12 min.", "Our DFT code, r²SCAN DFPT permittivity and Born charges with their ground state (22 atoms, 24 k-points, further k-points of its own for the field's response): 16 s on 16 vCPUs (AMD EPYC).", "phonopy, phonon spectrum and thermal properties from given force constants (22 atoms): 3 s on 4 vCPUs (AMD EPYC).", "phonopy, phonon density of states from given force constants (22 atoms): 1 s on 4 vCPUs (AMD EPYC).", "Together these used 3.8 vCPU-hours."]}}